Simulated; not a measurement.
{"formula": "RbKHgF6", "space_group": "P3m1", "property": "orbital make-up of the electronic states", "method": {"name": "r²SCAN, with Löwdin's projections of the states", "program": "our DFT code", "known_error": "In our tests on 61 crystals, our DFT code and VASP agreed within 0.05 eV on a centre and 1 point on a share nine times in ten, but another choice of orbitals often changes a share by 10 to 60% of itself, and typically moves a centre by 0.1 eV, or by 0.3 for an early metal's d and 0.7 for a metal's p."}, "notes": ["Our DFT code projects the states on free atoms' orbitals, made orthogonal by Löwdin's method, and our own script averages over energy, so counts and shares are approximate.", "A shell's centre is the mean energy of the middle 80% of its filled states, over all its element's atoms, and its marks are the means around their 10% and 90% points. Its count includes its share of the bonds, so a formally empty shell has one too.", "What a shell has below the lowest energy that is counted, as in the 2s bands of N, O and F, is left out, so its count can be short.", "The shares of the highest filled and the lowest empty state are means over any states that are degenerate with them. Those within 0.3 eV can differ, since a flatter band nearby can outweigh that state.", "The rest of the states lies in shells that aren't named, such as most elements' outer s, or in no orbital, as between the atoms. Most metals' empty p shells aren't projected on, so their neighbours' counts and shares take in part of that weight.", "These states are calculated without spin–orbit coupling, which would split Hg 5d and Rb 4p.", "The remaining notes are on the crystal's structure and ground state.", "The gap of a halide in r²SCAN is typically 25 to 35% too narrow, by our tests.", "r²SCAN can choose the wrong magnetic order, or give one to a crystal that really has none."], "values": {"filled_shells": {"Rb 4p": {"electrons_per_atom": 6.0, "centre_eV": -6.98, "lower_mark_eV": -7.1, "upper_mark_eV": -6.3}, "K 3p": {"electrons_per_atom": 6.0, "centre_eV": -10.03, "lower_mark_eV": -10.1, "upper_mark_eV": -10.0}, "Hg 5d": {"electrons_per_atom": 9.3, "centre_eV": -5.59, "lower_mark_eV": -6.8, "upper_mark_eV": -1.9}, "F 2p": {"electrons_per_atom": 5.6, "centre_eV": -1.76, "lower_mark_eV": -4.3, "upper_mark_eV": -0.9}}, "shares_within_0.3_eV_of_the_valence_band_top_percent": {"F 2p": 71, "Hg 5d": 28, "the rest": 2}, "shares_within_0.3_eV_of_the_conduction_band_bottom_percent": {"F 2p": 70, "Hg 5d": 28, "the rest": 2}, "shares_of_the_highest_filled_state_percent": {"F 2p": 72, "Hg 5d": 27, "the rest": 1}, "shares_of_the_lowest_empty_state_percent": {"F 2p": 69, "Hg 5d": 29, "the rest": 3}}, "structure": {"cell": {"a": 6.025, "c": 4.679}, "sites": [["Rb", "1a", 0, 0, 0], ["K", "1b", "1/3", "2/3", 0.4429], ["Hg", "1c", "2/3", "1/3", 0.7233], ["F", "3d", 0.4952, 0.5048, 0.9502], ["F", "3d", 0.835, 0.165, 0.4871]], "relaxed_in": "r²SCAN", "starting_structure": "a calculated one from the Alexandria database"}, "ground_state": {"method": "r²SCAN", "program": "our DFT code", "energy_above_hull_meV_per_atom": 3, "magnetic_order": "antiferromagnetic"}, "notes_on_the_results": {"notes": ["Energies are from the valence-band top, and states are counted down to −12 eV, or −17 for Rb 4p, K 3p and Hg 5d. A shell may have gaps between its marks, so its centre is a mean and needn't be a level. Weight in a distant band can pull a mark far out, and the centre too.", "The highest energy at which Rb 4p holds most of the states is −6.87 eV, and the next band begins 0.05 eV above that. The highest energy at which K 3p holds most of the states is −9.97 eV, and the next band begins 2.70 eV above that.", "The remaining notes are on the crystal's structure and ground state.", "The crystal's relaxation began in space group P3 with 9 atoms in the primitive cell, and ended within 0.03 Å of the higher symmetry of space group P3m1."]}, "run_times": {"this_property": ["Our DFT code, r²SCAN single point with density of states (18 atoms, 72 k-points, 648-point k-mesh for the density of states, spin-polarised): 5.9 min on 16 vCPUs (Intel Xeon)."]}}